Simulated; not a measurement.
{"formula": "H2Te2S4", "space_group": "P1", "property": "refractive index and optical absorption", "method": {"name": "r²SCAN+rVV10 by independent particles, moved to HSE06's gap, without excitons, local fields, phonons or spin–orbit coupling", "program": "dft", "known_error": "In our tests on three crystals of molecules or rare-gas atoms the refractive index was 6 to 9% too high, partly because their relaxed cells are denser than the measured ones."}, "notes": ["Local fields, which are strong in a molecule or a molecular ion, would lower the index most along its bonds, and can halve the birefringence. If p, d or f levels of Te form a band edge, spin–orbit coupling mixes them, which can brighten a weak or forbidden transition, though not one that parity forbids, and can shrink the spread between polarisations.", "The onsets rest on HSE06's gap, which is too narrow in such crystals, and leave out excitons, which lower a real edge and so take back much of that error, or reverse it. In our two tests, that gap lay 0.3 and 0.4 eV above the measured edge of absorption.", "Coordinates of k are in the reciprocal axes of the conventional cell."], "caution": "Some of these results are doubtful; see the notes after them.", "values": {"refractive_index_at_long_wavelengths": 2.79, "electronic_permittivity": 7.79, "refractive_index_at_589_nm": 3.32, "refractive_index_at_589_nm_by_polarisation": {"at 19° from c": 2.68, "at 27° from a": 3.48, "at 27° from b": 3.72}, "birefringence_at_long_wavelengths": 0.668, "birefringence_at_589_nm": 1.038, "abbe_number": null, "onset_of_direct_absorption_at_1_per_μm_eV": 2.21, "onset_above_band_gap_eV": 0.23, "onset_of_direct_absorption_at_10_per_μm_eV": 2.45, "direct_absorption_at_589_nm_per_μm": 0, "efficiency_of_an_ideal_solar_cell_0.5_μm_thick_by_direct_absorption_percent": 16.2}, "structure": {"cell": {"a": 4.001, "b": 6.859, "c": 7.21, "alpha": 71.69, "beta": 88.65, "gamma": 73.63}, "sites": [["H", "1a", 0, 0, 0], ["H", "1a", 0.2953, 0.566, 0.4308], ["Te", "1a", 0.4416, 0.3129, 0.1135], ["Te", "1a", 0.5105, 0.7931, 0.645], ["S", "1a", -0.004, 1.0463, 0.6706], ["S", "1a", 0.2945, 0.4876, 0.6284], ["S", "1a", 0.6667, 0.624, 1.0066], ["S", "1a", 0.9734, 0.0106, 0.187]], "relaxed_in": "r²SCAN+rVV10", "starting_structure": "a calculated one from the Open Quantum Materials Database"}, "ground_state": {"method": "r²SCAN+rVV10", "program": "dft", "energy_above_hull_meV_per_atom": 68, "magnetic_order": "none"}, "notes_on_the_results": {"notes": ["Every transition is moved up by 0.54 eV, which makes the least direct gap 2.16 eV, as in HSE06. The band gap in HSE06 is 1.97 eV, and without phonons nothing is absorbed between the two.", "The transition across r²SCAN+rVV10's least direct gap, at a point near k = (0.06, 0.32, −0.24), is weak: its Kane energy 2|p|²/m is 0.26 eV, as a mean over polarisations. The first transition at that point whose mean Kane energy is 1 eV or more lies 0.55 eV higher.", "Some polarisation reaches 1 per μm at 2.17 eV, and at 2.39 eV all of them do, a spread of 0.22 eV. The first polarisation lies at 55° from c and the last at 43° from c, 83° apart.", "Up to 9 eV, the mean ε₂, smoothed by 0.1 eV, has peaks of 7.8 at 2.8 eV, 9.7 at 3.5 eV, 9.5 at 4.7 eV and 8.2 at 5.8 eV.", "The mean index rises by 0.6433 from 656 to 486 nm, for an Abbe number of 3.6, which doesn't count, since the crystal absorbs at or near those wavelengths.", "Sunlight (AM1.5G) offers 15.2 mA/cm² above the band gap of 1.97 eV, of which a film 500 nm thick on a mirror, with no reflection at its front, absorbs 10.5 by direct transitions. With only the radiative loss of a perfect absorber with that gap, a film's efficiency would be 16.2%.", "Spin–orbit coupling, which is left out, narrows the least direct gap by 0.10 eV, and may move the onsets by as much. The absorption at 589 nm could then be much stronger.", "The remaining notes are on the crystal's structure and ground state.", "The crystal's relaxation moved far from the starting structure.", "In our tests on crystals of molecules, so narrow a gap in r²SCAN+rVV10 was typically 25 to 40% narrower than HSE06's, which may itself be too narrow."]}, "run_times": {"this_property": ["HSE06 single point with band energies (8 atoms, 96 k-points, bands at 8 k-points): 29 s on 16 vCPUs (Intel Xeon).", "r²SCAN+rVV10 single point with independent-particle optics (8 atoms, 96 k-points, 64 bands, k·p interpolation between the k-points): 41 s on 4 vCPUs (Intel Xeon).", "r²SCAN+rVV10 single point with independent-particle optics (8 atoms, 96 k-points, 1 k-point for the optics, 14 empty bands): 34 s on 4 vCPUs (Intel Xeon).", "Together these used 13 vCPU-minutes."]}}